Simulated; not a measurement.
{"formula": "Ba6Ca2Ru3TaO18", "space_group": "P3m1", "property": "electric field gradients and quadrupole couplings", "method": {"name": "r²SCAN", "program": "dft", "known_error": "In our tests on 74 crystals, none a known magnet or with a U, 83 quadrupole couplings lay typically 10% from the measured ones, but small ones can be far off, and in four salts with nearly degenerate d orbitals Fe's Mössbauer splittings were mostly 1.6 to 3 times too large."}, "notes": ["The gradients are for atoms at rest. Vzz is the tensor's principal value of largest size. A coupling is the size of eQVzz/h, for the isotope's tabulated quadrupole moment Q (Stone, IAEA, INDC(NDS)-0833, 2021). A site's number counts its element's sites in the structure's order.", "Spin–orbit coupling is left out, which can move the gradients at and beside Ta. In our tests it moved some heavy elements' by next to nothing, and Bi's in Bi₂Se₃ by over half.", "The gradients are those of the magnetic state, whose order, uneven filling of the orbitals or slight distortion can give a site a gradient or an asymmetry that the structure's symmetry forbids. Where it makes a site's atoms differ, the largest is given. An NQR line leaves out the hyperfine field of that order, which would split it.", "The remaining notes are on the crystal's structure and ground state.", "The magnetic orders were compared without spin–orbit coupling, which is strong on Ru, and can change which is lowest.", "r²SCAN can choose the wrong magnetic order, or give one to a crystal that really has none."], "caution": "The crystal's structure or ground state is in some doubt; see the notes after the results.", "structure": {"cell": {"a": 5.929, "c": 14.713}, "sites": [["Ba", "1a", 0, 0, 0], ["Ba", "1a", 0, 0, 0.4952], ["Ba", "1b", "1/3", "2/3", 0.1462], ["Ba", "1b", "1/3", "2/3", 0.8367], ["Ba", "1c", "2/3", "1/3", 0.3378], ["Ba", "1c", "2/3", "1/3", 0.64], ["Ca", "1a", 0, 0, 0.2488], ["Ca", "1a", 0, 0, 0.7458], ["Ru", "1b", "1/3", "2/3", 0.4065], ["Ru", "1b", "1/3", "2/3", 0.5884], ["Ru", "1c", "2/3", "1/3", 0.0931], ["Ta", "1c", "2/3", "1/3", 0.903], ["O", "3d", 0.1775, 0.8225, 0.3398], ["O", "3d", 0.1787, 0.8213, 0.6575], ["O", "3d", 0.4843, 0.5157, 0.4982], ["O", "3d", 0.517, 0.483, 1.0018], ["O", "3d", 0.8218, 0.1782, 0.1614], ["O", "3d", 0.8272, 0.1728, 0.8403]], "relaxed_in": "r²SCAN", "starting_structure": "a calculated one from the Materials Project"}, "values": {"sites": {"Ba1": {"Vzz_1e21_V_per_m2": 2.29, "asymmetry": 0.04, "isotope": "137Ba", "quadrupole_coupling_size_MHz": 13.1, "highest_NQR_line_MHz": 6.55}, "Ba2": {"Vzz_1e21_V_per_m2": 2.41, "asymmetry": 0.09, "isotope": "137Ba", "quadrupole_coupling_size_MHz": 13.7, "highest_NQR_line_MHz": 6.88}, "Ba3": {"Vzz_1e21_V_per_m2": 2.25, "asymmetry": 0.05, "isotope": "137Ba", "quadrupole_coupling_size_MHz": 12.9, "highest_NQR_line_MHz": 6.43}, "Ba4": {"Vzz_1e21_V_per_m2": 4.22, "asymmetry": 0.0, "isotope": "137Ba", "quadrupole_coupling_size_MHz": 24.1, "highest_NQR_line_MHz": 12.0}, "Ba5": {"Vzz_1e21_V_per_m2": 2.48, "asymmetry": 0.08, "isotope": "137Ba", "quadrupole_coupling_size_MHz": 14.1, "highest_NQR_line_MHz": 7.07}, "Ba6": {"Vzz_1e21_V_per_m2": 3.97, "asymmetry": 0.02, "isotope": "137Ba", "quadrupole_coupling_size_MHz": 22.7, "highest_NQR_line_MHz": 11.3}, "Ca1": {"Vzz_1e21_V_per_m2": -0.169, "asymmetry": 0.8, "isotope": "43Ca", "quadrupole_coupling_size_MHz": 0.166, "highest_NQR_line_MHz": 0.033}, "Ca2": {"Vzz_1e21_V_per_m2": -0.91, "asymmetry": 0.0, "isotope": "43Ca", "quadrupole_coupling_size_MHz": 0.898, "highest_NQR_line_MHz": 0.193}, "Ru1": {"Vzz_1e21_V_per_m2": -0.136, "asymmetry": 0.27, "isotope": "101Ru", "quadrupole_coupling_size_MHz": 1.51, "highest_NQR_line_MHz": 0.447}, "Ru2": {"Vzz_1e21_V_per_m2": -0.47, "asymmetry": 0.02, "isotope": "101Ru", "quadrupole_coupling_size_MHz": 5.23, "highest_NQR_line_MHz": 1.57}, "Ru3": {"Vzz_1e21_V_per_m2": -1.09, "asymmetry": 0.04, "isotope": "101Ru", "quadrupole_coupling_size_MHz": 12.1, "highest_NQR_line_MHz": 3.64}, "Ta": {"Vzz_1e21_V_per_m2": 6.38, "asymmetry": 0.02, "isotope": "181Ta", "quadrupole_coupling_size_MHz": 489, "highest_NQR_line_MHz": 105}, "O1": {"Vzz_1e21_V_per_m2": 5.53, "asymmetry": 0.15, "Vzz_axis": "towards a neighbouring Ru", "isotope": "17O", "quadrupole_coupling_size_MHz": 3.42, "highest_NQR_line_MHz": 1.02}, "O2": {"Vzz_1e21_V_per_m2": 5.24, "asymmetry": 0.12, "Vzz_axis": "towards a neighbouring Ru", "isotope": "17O", "quadrupole_coupling_size_MHz": 3.24, "highest_NQR_line_MHz": 0.97}, "O3": {"Vzz_1e21_V_per_m2": -5.68, "asymmetry": 0.08, "Vzz_axis": "at right angles to c", "isotope": "17O", "quadrupole_coupling_size_MHz": 3.51, "highest_NQR_line_MHz": 1.05}, "O4": {"Vzz_1e21_V_per_m2": 5.77, "asymmetry": 0.48, "Vzz_axis": "towards a neighbouring Ru", "isotope": "17O", "quadrupole_coupling_size_MHz": 3.57, "highest_NQR_line_MHz": 1.03}, "O5": {"Vzz_1e21_V_per_m2": 5.16, "asymmetry": 0.07, "Vzz_axis": "towards a neighbouring Ru", "isotope": "17O", "quadrupole_coupling_size_MHz": 3.2, "highest_NQR_line_MHz": 0.958}, "O6": {"Vzz_1e21_V_per_m2": -2.26, "asymmetry": 0.31, "Vzz_axis": "towards a neighbouring Ta", "isotope": "17O", "quadrupole_coupling_size_MHz": 1.4, "highest_NQR_line_MHz": 0.413}}}, "ground_state": {"method": "r²SCAN", "program": "dft", "energy_above_hull_meV_per_atom": 10, "magnetic_order": "antiferromagnetic"}, "notes_on_the_results": {"notes": ["By Löwdin's projections, O1's p orbital along the axis of Vzz holds 1.53 electrons, and the two across it 1.68 each on average; O3's p orbital along the axis of Vzz holds 1.73 electrons, and the two across it 1.61 each on average; O4's p orbital along the axis of Vzz holds 1.57 electrons, and the two across it 1.70 each on average. These counts move charge from anions to cations, so they compare only between sites with like neighbours, and to about 0.03 electron. In our tests an imbalance of under 0.2 electron followed the gradient poorly.", "The remaining notes are on the crystal's structure and ground state.", "Without a U, the gap in r²SCAN of a compound with moments on an open d shell can be several times too narrow."]}, "run_times": {"this_property": ["r²SCAN single point with electric field gradients (60 atoms, 96 k-points, spin-polarised): 9.7 min on 16 vCPUs (AMD EPYC).", "r²SCAN single point (60 atoms, 96 k-points, spin-polarised): 8.6 min on 16 vCPUs (AMD EPYC).", "Together these used 4.9 vCPU-hours."]}}